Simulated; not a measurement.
{"formula": "Y2NbPt9", "space_group": "P4/mmm", "property": "optical response and colour of a metal", "method": {"name": "r²SCAN", "program": "dft", "known_error": "In our tests on 21 metals, its reflectance near 633 nm missed the measured one by 4 percentage points in the median, but by 19 to 28 in copper, TiN and AuAl₂, and in an earlier test by 38 in VN."}, "notes": ["The spectrum is that of independent particles, without local fields or spin–orbit coupling. The free electrons' damping isn't calculated, but taken as 0.1 eV. The transitions between bands are smeared by 0.1 eV, and their lifetimes, which would smooth peaks and dips, are left out.", "A reflectance is a flat surface's at normal incidence, and the colour is that of its mirror reflection in daylight. They and ε are means over polarisations. The film is free-standing and has that mean ε, and the sunlight is AM1.5G. The sphere is far smaller than the wavelength, and a value for a range is a mean over photon energy.", "The lowest plasmon is taken as the first energy at which ε₁ rises through zero with an ε₂ under 2, or under 5 if that zero is sharp. The strongest peak of energy loss can lie far higher. Over 8 eV ε₁ often grazes zero, so the plasmon can be many eV wide, and another zero could have counted. Its energy hasn't been tested against measurement."], "values": {"unscreened_plasma_energy_of_free_electrons_eV": 3.15, "least_unscreened_plasma_energy_over_polarisations_eV": 3.04, "polarisation_of_plasmon_and_onset": "none, as they are those of the mean ε", "lowest_plasmon_eV": 12.89, "interband_onset_eV": null, "reflectance_percent": {"450 nm": 60, "550 nm": 60, "633 nm": 59, "650 nm": 59}, "permittivity_at_633_nm": {"ε1": 19, "ε2": 38}, "interband_ε2": {"0.5 eV": 12, "0.75 eV": 13, "1 eV": 25, "1.25 eV": 30, "1.5 eV": 27, "2 eV": 38, "3 eV": 25, "5 eV": 10}, "colour_CIELAB": {"L*": 82, "a*": 0, "b*": 0, "C*": 1}, "sunlight_absorbed_by_an_opaque_piece_percent": 43, "daylight_through_a_10_nm_film_percent": 11, "width_of_hyperbolic_range_eV": 0.0, "absorption_of_a_small_sphere_in_water_um2_per_um3": {"400 to 700 nm": 7.7, "700 to 1350 nm": 2.5}, "mean_interband_ε2_from_800_to_2500_nm": 22}, "structure": {"cell": {"a": 4.054, "c": 12.176}, "sites": [["Y", "2g", 0, 0, 0.3329], ["Nb", "1a", 0, 0, 0], ["Pt", "1c", 0.5, 0.5, 0], ["Pt", "2e", 0, 0.5, 0.5], ["Pt", "2h", 0.5, 0.5, 0.3274], ["Pt", "4i", 0, 0.5, 0.1543]], "relaxed_in": "r²SCAN", "starting_structure": "a calculated one from the Alexandria database"}, "ground_state": {"method": "r²SCAN", "program": "dft", "energy_above_hull_meV_per_atom": 0, "magnetic_order": "none"}, "notes_on_the_results": {"notes": ["The free electrons' plasma energy is 3.15 eV (3.2 across c and 3.0 along c). The mean ε₁ first rises through zero at 0.53 eV, but with an ε₂ of 18 that is too damped to count as a plasmon. The lowest zero that is sharp, or has little loss, is the plasmon at 12.89 eV.", "Up to 8 eV, the mean ε₂ of the transitions between bands has a local peak of 39 at 2.0 eV. It is already over 1 at 0.3 eV, the lowest energy that is looked at, so no onset is given. A clear window, in which it stays under 1 just above the plasmon, is looked for only where the plasmon lies under 5 eV.", "The absorption of a small sphere of it in water has no strong, clear peak between 0.5 and 5 eV, but rises to 53 μm² per μm³ by 5 eV. The sphere's plasmon needs ε₁ near −3.5 and a small ε₂."]}, "run_times": {"this_property": ["r²SCAN single point with independent-particle optics (12 atoms, 288 k-points, 219 bands, k·p interpolation between the k-points): 3.3 min on 4 vCPUs (AMD EPYC)."]}}